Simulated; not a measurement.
{"formula": "V2AuGa", "space_group": "P4/mmm", "property": "magnetic ground state among collinear orders", "method": {"name": "r²SCAN", "program": "dft", "known_error": "On metals of V to Ni other than oxides and halides in our tests, it told rightly whether a magnet has a net moment or is an antiferromagnet in 82 of 96, made strong magnets' net moments 14% too large on average, and gave moments to 13 of 22 that have no magnetic order."}, "notes": ["The moments are spins alone, and a site's is that within a sphere whose radius is about 0.4 of its atom's shortest bond.", "The values with spin–orbit coupling rest on a further run, with no atom moved and the spins started along c. All the others leave it out.", "r²SCAN can give a metal moments that are too large, or that the real one lacks, and can choose the wrong order.", "r²SCAN's large moments on V made several metals' volumes over 5% too large in our tests."], "caution": "Some of these results are doubtful; see the notes after them.", "values": {"magnetic_order": "antiferromagnetic", "kind_of_order_is_decided_in_this_method": true, "net_moment_μB_per_formula_unit": 0.0, "site_moments_μB": {"V": [1.69, -1.69]}, "with_spin_orbit": {"sizes_of_spin_moments_μB": {"V": 1.69}}, "without_it_on_the_same_k_points": {"sizes_of_spin_moments_μB": {"V": 1.7}}, "list_of_orders": [{"order": "the ground state's order (spins opposed in all of the V–V pairs at 2.64 Å and all at 4.14 Å)", "energy_meV_per_magnetic_atom": -205}, {"order": "spins opposed in all of the V–V pairs at 2.64 Å and none at 4.14 Å", "energy_meV_per_magnetic_atom": -192}, {"order": "spins opposed in half of the V–V pairs at 2.64 Å and none at 4.14 Å (1.1 μB on V)", "energy_meV_per_magnetic_atom": -70}, {"order": "spins opposed in half of the V–V pairs at 2.64 Å and all at 4.14 Å (1.1 μB on V)", "energy_meV_per_magnetic_atom": -67}, {"order": "no moments", "energy_meV_per_magnetic_atom": 0}]}, "structure": {"cell": {"a": 3.784, "c": 4.185}, "sites": [["V", "2e", 0, 0.5, 0.5], ["Au", "1a", 0, 0, 0], ["Ga", "1c", 0.5, 0.5, 0]], "relaxed_in": "r²SCAN", "starting_structure": "a calculated one from the Alexandria database"}, "ground_state": {"method": "r²SCAN", "program": "dft", "energy_above_hull_meV_per_atom": 0}, "notes_on_the_results": {"notes": ["By their coarse meshes of k-points, the list's energies can be several meV off.", "Spins are opposed in all of the V–V pairs at 2.68 Å and in none at 3.78 Å.", "This is the lowest state found from seven collinear starts. The list's distances and energies, per V, are from rougher runs with fewer k-points, on the structure relaxed from parallel spins. With the two compared states relaxed and with the full k-points, this state lies 228 meV per V below the state without moments. The list leaves out further states, from +2.9 up."]}}